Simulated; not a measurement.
{"formula": "Y2RuGe2", "space_group": "C2/m", "property": "a calculation that gave no result", "of": {"calculation": "magnetocrystalline anisotropy", "settings": {"functional": "r2SCAN", "self-consistent": false}}, "method": {"name": "magnetocrystalline anisotropy, for the crystal as relaxed in r²SCAN", "program": "dft"}, "caution": "The crystal's structure or ground state is in some doubt; see the notes after the results.", "structure": {"cell": {"a": 10.766, "b": 4.279, "c": 10.181, "beta": 118.37}, "sites": [["Y", "4i", 0.0005, 0, 0.1727], ["Y", "4i", 0.1841, 0, 0.6111], ["Ru", "4i", 0.2707, 0, 0.1278], ["Ge", "4i", 0.3532, 0, 0.9353], ["Ge", "4i", 0.4893, 0, 0.6247]], "relaxed_in": "r²SCAN", "starting_structure": "a calculated one from the Materials Project"}, "ground_state": {"method": "r²SCAN", "program": "dft", "energy_above_hull_meV_per_atom": 1, "magnetic_order": "ferromagnetic", "kind_of_order_is_decided_in_this_method": false}, "notes_on_the_results": {"notes": ["The anisotropy is not settled, since the spins' response to spin–orbit coupling could not be solved.", "The remaining notes are on the crystal's structure and ground state.", "The magnetic order is undecided, since the lowest states are too close to rank with confidence. DFT often gives a metal weak moments that the real one lacks, so this one's may not be real."]}, "run_times": {"this_calculation": ["r²SCAN single point with force-theorem magnetic anisotropy, stopped by an error (10 atoms, 225 k-points, spin-polarised): 48 s on 16 vCPUs (AMD EPYC)."]}}